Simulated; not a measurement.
{"formula": "CaLaAsTe", "space_group": "R3m", "property": "lattice thermal conductivity", "of": {"temperature_K": 600}, "method": {"name": "the phonons' Boltzmann equation with three-phonon, four-phonon and isotope scattering, and wave-like tunnelling between branches, on forces from r²SCAN+rVV10", "program": "The DFT code, phono3py 4.13 and FourPhonon 1.3, with our own scripts for the force constants", "known_error": "In our test of r²SCAN near 300 K on 44 crystals that are bonded in three dimensions, it lay typically 13% above single crystals' measured values and 50% above polycrystals', and one in ten was off by a factor of 2."}, "notes": ["The crystal is taken as perfectly ordered, and any mixing of its elements on one kind of site, as in a solid solution, would usually lower the conductivity, and greatly if their masses differ widely.", "The conductivity is a mean over directions, for the perfect lattice as it is at 0 K, whether or not that survives to this temperature.", "The force constants were fitted to the forces in 150 randomly displaced supercells, with Born charges found by perturbation theory with r²SCAN.", "The strongest bonds set the cubic forces' share, which says little of a loosely held atom.", "The carriers' medians are weighted by the heat that each mode carries, and that of the free path needn't be the product of the other two. These medians follow whichever modes still carry the heat, so more scattering can raise them.", "Branches are counted from the lowest at each wavevector.", "The phonons' mesh has 3,249 wavevectors, and a listed mode's share of the heat is that of all its equivalent wavevectors together. The modes nearest Γ also stand for the longer waves that the mesh misses, so their shares, and those of the lowest frequencies, depend on the mesh.", "Tunnelling between branches is in the conductivity, and is left out of the shares of the heat and of the medians.", "Wavevectors q are in the reciprocal axes of the conventional cell.", "The values leave out spin–orbit coupling.", "The remaining notes are on the crystal's structure and ground state.", "Without spin–orbit coupling, a narrow gap in r²SCAN+rVV10 of a compound of Sb, Te, Hg or Tl can be too wide as well as too narrow.", "With spin–orbit coupling a gap in r²SCAN+rVV10 is usually too narrow, so it needn't be nearer the real one than the gap without."], "values": {"conductivity_W_per_m_K": 2.6, "conductivity_by_axis_W_per_m_K": {"a": 2.9, "b": 2.9, "c": 2.2}, "isotopically_pure_conductivity_W_per_m_K": 2.6, "conductivity_in_100_nm_grains_W_per_m_K": 2.1, "conductivity_by_axis_within_one_100_nm_grain_W_per_m_K": {"a": 2.3, "b": 2.3, "c": 1.6}, "frequency_below_which_heat_is_carried_in_100_nm_grains_cm-1": {"50%": 61, "90%": 110}, "percent_of_heat_by_the_lowest_three_branches_in_100_nm_grains": 80, "lattice_thermal_diffusivity_mm2_per_s": 2.0, "isochoric_heat_capacity_MJ_per_m3_K": 1.33, "heat_carriers": {"median_free_path_nm": 17, "median_speed_km_per_s": 1.9, "median_lifetime_ps": 8.3, "percent_of_heat_capacity_that_carries_half_the_heat": 3.5}, "frequency_below_which_heat_is_carried_cm-1": {"50%": 55, "90%": 103}, "percent_of_heat_by_frequency_cm-1": {"0 to 20": 10, "20 to 40": 20, "40 to 60": 27, "60 to 80": 24, "80 to 100": 8, "100 to 120": 5, "120 to 140": 1, "140 to 160": 2, "over 160": 3}, "percent_of_heat_by_branch": {"1": 37, "2": 25, "3": 22, "4": 5, "5": 4, "6": 1, "7 to 12": 6}, "modes_that_carry_the_most_heat": [{"branch": 1, "at": "q = (1/19, 1/19, 0)", "equivalent_wavevectors": 6, "frequency_cm-1": 18, "speed_km_per_s": 2.2, "lifetime_ps": 140, "percent_of_heat": 2.3}, {"branch": 1, "at": "q = (1/19, 1/19, 2/3)", "equivalent_wavevectors": 12, "frequency_cm-1": 28, "speed_km_per_s": 2.0, "lifetime_ps": 81, "percent_of_heat": 1.8}, {"branch": 3, "at": "q = (0, 0, 1/3)", "equivalent_wavevectors": 2, "frequency_cm-1": 20, "speed_km_per_s": 3.9, "lifetime_ps": 60, "percent_of_heat": 1.7}, {"branch": 1, "at": "q = (0, 1/19, 1/3)", "equivalent_wavevectors": 6, "frequency_cm-1": 15, "speed_km_per_s": 2.3, "lifetime_ps": 75, "percent_of_heat": 1.6}, {"branch": 1, "at": "q = (1/19, 0, 1/3)", "equivalent_wavevectors": 6, "frequency_cm-1": 15, "speed_km_per_s": 2.2, "lifetime_ps": 71, "percent_of_heat": 1.4}, {"branch": 2, "at": "q = (1/19, 0, 1/3)", "equivalent_wavevectors": 6, "frequency_cm-1": 16, "speed_km_per_s": 2.4, "lifetime_ps": 61, "percent_of_heat": 1.4}, {"branch": 3, "at": "q = (1/19, 0, 0)", "equivalent_wavevectors": 6, "frequency_cm-1": 20, "speed_km_per_s": 4.4, "lifetime_ps": 15, "percent_of_heat": 1.2}, {"branch": 1, "at": "q = (2/19, 1/19, 1/3)", "equivalent_wavevectors": 12, "frequency_cm-1": 28, "speed_km_per_s": 2.0, "lifetime_ps": 44, "percent_of_heat": 1.0}], "heat_capacity_weighted_anharmonic_linewidth_percent_of_frequency": 2.1, "cubic_forces_at_classical_thermal_displacements_percent_of_harmonic": 25, "four_phonon_percent_of_heat_carrying_phonons_scattering": 13, "tunnelling_percent_of_conductivity": 3}, "structure": {"cell": {"a": 4.428, "c": 21.755}, "sites": [["Ca", "3a", 0, 0, 0], ["La", "3a", 0, 0, 0.4823], ["As", "3a", 0, 0, 0.7434], ["Te", "3a", 0, 0, 0.2449]], "relaxed_in": "r²SCAN+rVV10", "starting_structure": "a calculated one from the Alexandria database"}, "ground_state": {"method": "r²SCAN+rVV10", "program": "dft", "energy_above_hull_meV_per_atom": 53, "magnetic_order": "none"}, "notes_on_the_results": {"notes": ["The conductivity would be 19% higher without four-phonon scattering, and 1% lower in the relaxation-time approximation.", "Our own correction for the longest sound waves, which phono3py's mesh samples poorly, gives 5% of the conductivity.", "The grains' walls are taken to scatter every phonon. The conductivity in grains includes 0.08 W/(m K) of tunnelling, which was calculated again with the walls' scattering added to the modes' widths. The values by axis within one grain include tunnelling.", "Tunnelling isn't calculated again for the mean values without four-phonon scattering and with one isotope of each element, but is held at 0.08 W/(m K).", "By the fitted force constants, the lowest optical mode at Γ is 94 cm⁻¹, moving the atoms mostly perpendicular to c, with 55% of its kinetic energy on Te and 38% on La; and the lowest mode of the waves that double the cell, at q = (0, 0, 3/2), is 50 cm⁻¹, moving the atoms mostly perpendicular to c, with 60% of its kinetic energy on La, 20% on Te and 19% on As. A mode can be low because its atoms are heavy, so these shares needn't show which atom is held most loosely.", "A separate calculation of its harmonic spectrum, by frozen waves, found no imaginary mode at its own wavevectors."]}, "run_times": {"this_property": ["Drawing of randomly displaced supercells: 1 s on 4 vCPUs (AMD EPYC).", "r²SCAN+rVV10 single point, 98 runs: from 7 s (32 atoms, 2×2×2 k-mesh) to 23 s (32 atoms, 18 k-points) on 16 vCPUs (AMD EPYC), summing to 20 min.", "r²SCAN+rVV10 single point, 56 runs: from 12 s (16 atoms, 2×2×2 k-mesh) to 30 s (24 atoms, 2×2×2 k-mesh) on 4 vCPUs (AMD EPYC), summing to 22 min.", "r²SCAN DFPT permittivity and Born charges with their ground state (4 atoms, 108 k-points, 256-point k-mesh for the density and further k-points of its own for the field's response): 84 s on 4 vCPUs (AMD EPYC).", "phono3py and FourPhonon, phonon Boltzmann transport with three-phonon scattering and randomly sampled four-phonon processes, after a fit of force constants to given forces (4 atoms, 3,249 three-phonon q-points): 2.4 min on 16 vCPUs (AMD EPYC).", "Together these used 7.6 vCPU-hours."]}}